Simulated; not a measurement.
{"formula": "VNiPt2", "space_group": "Pmmn", "property": "orbital make-up of the electronic states", "method": {"name": "r²SCAN, with Löwdin's projections of the states", "program": "our DFT code", "known_error": "In our tests on 61 crystals, our DFT code and VASP agreed within 0.05 eV on a centre and 1 point on a share nine times in ten, but another choice of orbitals often changes a share by 10 to 60% of itself, and typically moves a centre by 0.1 eV, or by 0.3 for an early metal's d and 0.7 for a metal's p."}, "notes": ["Our DFT code projects the states on free atoms' orbitals, made orthogonal by Löwdin's method, and our own script averages over energy, so counts and shares are approximate.", "A shell's centre is the mean energy of the middle 80% of its filled states, over all its element's atoms, and its marks are the means around their 10% and 90% points. Its count includes its share of the bonds, so a formally empty shell has one too.", "Energies are from the Fermi level, and states are counted down to −12 eV, or −17 for V 3d. A shell may have gaps between its marks, so its centre is a mean and needn't be a level. Weight in a distant band can pull a mark far out, and the centre too.", "Densities of states are of both spins, and are converged to about 5%, except beside narrow peaks and in dips. Those at the Fermi level are averaged over about 0.1 eV, so beside a steep edge they take in its tail.", "The rest of the states lies in shells that aren't named, such as most elements' outer s, or in no orbital, as between the atoms. Most metals' empty p shells aren't projected on, so their neighbours' counts and shares take in part of that weight.", "These states are calculated without spin–orbit coupling, which would split Pt 5d."], "structure": {"origin_choice": 2, "cell": {"a": 4.306, "b": 5.371, "c": 4.632}, "sites": [["V", "2a", 0.25, 0.25, 0.1567], ["Ni", "2b", 0.25, 0.75, 0.1663], ["Pt", "4e", 0.25, 0.0008, 0.6818]], "relaxed_in": "r²SCAN", "starting_structure": "a calculated one from the Alexandria database"}, "values": {"filled_shells": {"V 3d": {"electrons_per_atom": 3.8, "centre_eV": -2.56, "lower_mark_eV": -5.8, "upper_mark_eV": -0.5}, "Ni 3d": {"electrons_per_atom": 8.8, "centre_eV": -1.74, "lower_mark_eV": -4.1, "upper_mark_eV": -0.5}, "Pt 5d": {"electrons_per_atom": 8.9, "centre_eV": -4.26, "lower_mark_eV": -6.3, "upper_mark_eV": -1.6}}, "states_at_the_fermi_level_per_eV_per_atom": 0.63, "mean_states_per_eV_per_atom_in_ranges_from_the_fermi_level": {"−1.5 to 0 eV": 1.22, "−0.3 to 0 eV": 0.81, "0 to 0.3 eV": 0.65, "0 to 1.5 eV": 1.23}, "shares_at_the_fermi_level_percent": {"V 3d": 34, "Ni 3d": 31, "Pt 5d": 23, "the rest": 13}, "states_at_the_fermi_level_per_eV_per_atom_of_its_element": {"V 3d": 0.86, "Ni 3d": 0.77, "Pt 5d": 0.28}}, "ground_state": {"method": "r²SCAN", "program": "our DFT code", "energy_above_hull_meV_per_atom": 0, "magnetic_order": "none"}, "notes_on_the_results": {"notes": ["Within 1.5 eV of the Fermi level the density of states, per eV and atom and averaged over about 0.1 eV, is highest (2.14) at +1.15 eV. It stays above half of that from +0.78 to +1.38 eV. Within 1.5 eV of the Fermi level it is lowest (0.60) at +0.10 eV."]}, "run_times": {"this_property": ["Our DFT code, r²SCAN single point with density of states (8 atoms, 448 k-points, 2,520-point k-mesh for the density of states): 22 s on 16 vCPUs (AMD EPYC)."]}}